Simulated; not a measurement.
{"formula": "Ca2Ag3Ga2", "space_group": "C2/m", "property": "plasma frequency and Fermi velocity", "method": {"name": "r²SCAN", "program": "The DFT code and BoltzTraP2 26.3.1", "known_error": "In our tests on 28 metals, its plasma frequencies missed the measured ones by 13% in the median and were mostly too high, most of all in the magnets Fe and FeSn, at 1.7 and 2.6 times the measured."}, "notes": ["BoltzTraP2 interpolated the bands from 396 irreducible k-points. The sums over the Fermi surface are at 300 K, without spin–orbit coupling. The plasma frequency is Drude's, unscreened. All electrons are taken to have one mean free path λ, which isn't calculated. Correlations that make electrons heavier are left out."], "values": {"plasma_frequency_eV": 4.09, "rms_fermi_velocity_1e5_m_per_s": 5.79, "resistivity_times_mean_free_path_1e-16_ohm_m2": 19.0, "lowest_plasma_frequency_eV": 2.61, "highest_plasma_frequency_eV": 5.47, "resistivity_times_mean_free_path_along_best_axis_1e-16_ohm_m2": 11.5, "resistivity_times_mean_free_path_along_worst_axis_1e-16_ohm_m2": 41.5}, "structure": {"cell": {"a": 10.681, "b": 4.276, "c": 7.151, "beta": 113.72}, "sites": [["Ca", "4i", 0.363, 0, 0.2324], ["Ag", "2a", 0, 0, 0], ["Ag", "4i", 0.123, 0, 0.4328], ["Ga", "4i", 0.3507, 0, 0.7797]], "relaxed_in": "r²SCAN", "starting_structure": "a calculated one from the Alexandria database"}, "ground_state": {"method": "r²SCAN", "program": "dft", "energy_above_hull_meV_per_atom": 66, "magnetic_order": "none"}, "notes_on_the_results": {"notes": ["The plasma frequency is 5.47 eV along b, 3.68 at 23° from [101] and 2.61 at 2° from [10−1], with a root mean square of 4.09. On their own k-mesh, these sums have 0.41 states per eV and atom at the Fermi level.", "The resistivity times λ is 11.5 × 10⁻¹⁶ Ω m² along b, 21.5 at 16° from [101] and 41.5 at 8° from [10−1], with a harmonic mean of 19.0."]}, "run_times": {"this_property": ["r²SCAN single point with band energies, 3 runs (7 atoms, 300 k-points): from 7 s (bands at 144 k-points) to 20 s (bands at 320 k-points) on 16 vCPUs, summing to 35 s.", "BoltzTraP2, band interpolation and Boltzmann transport, 2 runs (7 atoms): 5 s (4 bands, 144 irreducible k-points) and 7 s (5 bands, 396 irreducible k-points) on 4 vCPUs (AMD EPYC).", "Together these used 10 vCPU-minutes."]}}